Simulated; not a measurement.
{"formula": "BaSr3Bi2O", "space_group": "I4mm", "property": "Seebeck coefficient against doping and temperature", "of": {"carriers": "electrons"}, "method": {"name": "Boltzmann equation at a constant relaxation time, on r²SCAN's bands with spin–orbit coupling and without rVV10", "program": "The DFT code and BoltzTraP2 26.3.1", "known_error": "In our tests on 18 doped crystals with gaps under 1 eV in r²SCAN, it missed 76 measured coefficients by 24 μV/K in the median, and nine in ten by under 100. Our checks add no k-points between the lines that a note describes, so a value can occasionally be off by several times what they show, above all where many bands cross near an edge, as in a supercell."}, "notes": ["Each mass is that of one parabolic band with as many electrons and the same conductivity or Seebeck coefficient. Those are of the electrons alone, and count the undoped crystal's own among them.", "The values without an axis are for grains of all orientations side by side.", "While one sign of carrier conducts, the coefficient depends on how the relaxation time changes with energy, and not on its length. The second set of values has scattering in proportion to the density of states, which in doped crystals missed measurements by more, nearly always falling short, and sometimes had the wrong sign.", "The highest power factor is sought among the dopings of 10¹⁷ to 10²¹ per cm³ that give the coefficient the carriers' own sign, and leave the Fermi level within 0.5 eV of the gap.", "Doping only moves the Fermi level in the static crystal's bands, which is crude at 10²¹ per cm³. Phonon drag and polarons are left out, and whether the crystal can be so doped or so heated isn't calculated.", "The remaining notes are on the crystal's structure and ground state.", "The ground state's two gaps alone don't show whether spin–orbit coupling has inverted the bands.", "Without spin–orbit coupling, the gap in r²SCAN+rVV10 of a compound of Pb, Bi or Po can be far wider than the real one, as it is in PbTe and Bi₂Te₃.", "With spin–orbit coupling a gap in r²SCAN+rVV10 is usually too narrow, unless the bands are inverted, so it needn't be nearer the real one than the gap without."], "caution": "Some of these results are doubtful; see the notes after them.", "values": {"net_doping_per_cm3": [1e+18, 1e+19, 1e+20, 1e+21], "seebeck_coefficient_microvolt_per_K": {"300 K": [-321, -144, -45, null], "600 K": [-412, -230, -89, null], "900 K": [-185, -282, -130, null]}, "seebeck_coefficient_with_scattering_by_density_of_states_microvolt_per_K": {"300 K": [-266, -94, -7, null], "600 K": [-349, -165, -27, null], "900 K": [-222, -211, -54, null]}, "seebeck_coefficient_by_axis_microvolt_per_K": {"a": {"300 K": [-320, -143, -46, null], "600 K": [-411, -230, -91, null], "900 K": [-174, -283, -133, null]}, "c": {"300 K": [-330, -152, -37, null], "600 K": [-420, -230, -59, null], "900 K": [-361, -270, -91, null]}}, "conductivity_over_relaxation_time_1e18_per_ohm_m_s": {"300 K": [0.13, 1.2, 8.2, null], "600 K": [0.11, 1.0, 7.7, null], "900 K": [0.19, 0.89, 7.0, null]}, "conductivity_over_relaxation_time_by_axis_1e18_per_ohm_m_s": {"a": {"300 K": [0.18, 1.7, 11, null], "600 K": [0.15, 1.4, 11, null], "900 K": [0.27, 1.2, 9.8, null]}, "c": {"300 K": [0.027, 0.26, 2.0, null], "600 K": [0.024, 0.23, 1.6, null], "900 K": [0.033, 0.19, 1.3, null]}}, "undoped_seebeck_coefficient_microvolt_per_K": {"300 K": 52, "600 K": 18, "900 K": 0}, "undoped_seebeck_coefficient_with_scattering_by_density_of_states_microvolt_per_K": {"300 K": -268, "600 K": -152, "900 K": -105}, "undoped_seebeck_coefficient_by_axis_microvolt_per_K": {"a": {"300 K": 87, "600 K": 40, "900 K": 14}, "c": {"300 K": -786, "600 K": -495, "900 K": -304}}, "undoped_conductivity_over_relaxation_time_1e18_per_ohm_m_s": {"300 K": 3.3e-05, "600 K": 0.017, "900 K": 0.17}, "undoped_conductivity_over_relaxation_time_by_axis_1e18_per_ohm_m_s": {"a": {"300 K": 4.7e-05, "600 K": 0.025, "900 K": 0.24}, "c": {"300 K": 3.9e-06, "600 K": 0.0021, "900 K": 0.022}}, "undoped_carriers_of_each_sign_per_cm3": {"300 K": 120000000000000.0, "600 K": 7.9e+16, "900 K": 9.7e+17}, "fermi_level_above_the_conduction_band_bottom_eV": {"300 K": [-0.03, 0.05, 0.23, null], "600 K": [-0.12, 0.01, 0.21, null], "900 K": [-0.21, -0.06, 0.18, null]}, "conductivity_mass_in_electron_masses": {"300 K": [0.22, 0.24, 0.34, null], "600 K": [0.26, 0.27, 0.37, null], "900 K": [0.31, 0.32, 0.41, null]}, "seebeck_mass_in_electron_masses": {"300 K": [0.26, 0.27, 0.33, null], "600 K": [0.28, 0.29, 0.34, null], "900 K": [0.31, 0.32, 0.36, null]}, "highest_power_factor_over_relaxation_time_1e10_W_per_m_K2_s": {"300 K": 2.5, "600 K": 6.6, "900 K": 12}, "doping_at_that_power_factor_per_cm3": {"300 K": 1e+19, "600 K": 4e+19, "900 K": 9e+19}, "seebeck_coefficient_at_that_power_factor_microvolt_per_K": {"300 K": -139, "600 K": -137, "900 K": -138}, "gap_of_these_bands_eV": 0.54}, "structure": {"cell": {"a": 5.041, "c": 17.966}, "sites": [["Ba", "2a", 0, 0, 0], ["Sr", "2a", 0, 0, 0.3346], ["Sr", "4b", 0, 0.5, 0.1768], ["Bi", "2a", 0, 0, 0.5391], ["Bi", "2a", 0, 0, 0.8094], ["O", "2a", 0, 0, 0.1913]], "relaxed_in": "r²SCAN+rVV10", "starting_structure": "a calculated one, made by putting other elements into a structure from the Materials Project or the Crystallography Open Database and relaxing it with the learned potential PET-OMat"}, "ground_state": {"method": "r²SCAN+rVV10", "program": "dft", "energy_above_hull_meV_per_atom": 0, "magnetic_order": "none"}, "notes_on_the_results": {"notes": ["The undoped crystal's own electrons and holes change the coefficient by 10 μV/K or more up to 10¹⁸ per cm³ at 900 K, and the second set's often at heavier doping and lower temperature too. Those values hang on the gap, and on giving electrons and holes the same relaxation time. r²SCAN usually makes a gap too narrow. HSE06 gives these bands a gap of 0.68 eV.", "The bands have a gap of 0.54 eV, against a gap of 1.07 eV without spin–orbit coupling.", "Within 0.3 eV of their bottom, the conduction bands have minima at the zone-boundary point k = (0, 0, 1) (one valley). Here k is in the reciprocal axes of the conventional cell. Valleys with a barrier of under 15 meV between them count as one. Where two bands cross, the interpolation can make the crossing look like a valley.", "The sums count the calculated bands' states within 1.2 eV of the band edges, with BoltzTraP2's limit on the Fermi function's argument (fd._FD_XMAX) set to 60. For the second set, our script finds the mean squared velocity at each energy in bins of 0.005 meV, on up to eight randomly shifted k-meshes.", "BoltzTraP2 interpolated the bands from 210 k-points that symmetry leaves distinct, and misses further points near the edges by about 1 meV. The crystal's lattice planes lie up to 9.0 Å apart, so each k-point near a band edge was put on a line of 12 across the zone, at right angles to those planes. As a check, the sums were repeated with lines of half as many, and with a Fourier series that is smoother from one line to the next, each time with other random shifts. That changes the given tables of Seebeck coefficients and conductivities by 2% or less, with a coefficient's size taken as at least 86 μV/K and at most 500.", "The undoped values hang on the gap, and the coefficient above all on the assumption that electrons and holes have the same relaxation time. At 300 and 600 K the two sets disagree even in its sign, so the bands alone don't settle it. At 300 and 600 K they hold only for a perfect crystal, since a real one's defects can outnumber so few carriers.", "A null Seebeck coefficient at one doping is where the Fermi level would lie over 0.5 eV beyond the gap, which wasn't calculated."]}, "run_times": {"this_property": ["r²SCAN single point, 2 runs (7 atoms): 8 s (75 k-points) and 13 s (243 k-points) on 4 vCPUs (AMD EPYC).", "r²SCAN single point with band energies, 4 runs (7 atoms, 75 k-points): from 9 s (bands at 11 k-points) to 20 s (bands at 50 k-points) on 4 vCPUs (AMD EPYC), summing to 47 s.", "r²SCAN+SOC single point with band energies, 4 runs (7 atoms, 75 k-points): from 14 s (bands at 30 k-points) to 20 s (bands at 39 k-points) on 16 vCPUs (AMD EPYC), summing to 65 s.", "r²SCAN+SOC single point with band energies (7 atoms, 75 k-points, bands at 109 k-points): 3.4 min on 4 vCPUs (Intel Xeon).", "BoltzTraP2, band interpolation and Boltzmann transport, 3 runs (7 atoms, 16 bands): from 18 s (210 irreducible k-points) to 29 s (168 irreducible k-points) on 4 vCPUs (Intel Xeon), summing to 71 s.", "BoltzTraP2, band interpolation and search for valleys (7 atoms, 16 bands, 107 irreducible k-points): 8 s on 4 vCPUs (AMD EPYC).", "Together these used 41 vCPU-minutes."]}}